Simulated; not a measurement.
{"formula": "CsRb2Ag3P2", "space_group": "R-3m", "property": "relaxed structure and formation energy", "method": {"name": "r²SCAN+rVV10", "program": "dft"}, "notes": ["A learned potential took the relaxation's first steps, and DFT finished it. No distortion of lower symmetry was looked for, except any that an order of spins or orbitals brings, so the crystal may be unstable against one.", "The hull is built from a list of measured and predicted phases of these elements, in the same method. Most of those were relaxed by a learned potential and then loosely by DFT, which in a few left the potential's cell as it was.", "In our tests the cohesive energies of 22 transition metals missed by 0.4 eV per atom on average, and a compound carries its elements' errors in proportion.", "The formation energy is relative to bcc Cs, bcc Rb, fcc Ag and black P (measured enthalpies usually start from red P or else from white P, which lies higher).", "Our list of phases has no other structure of this formula, so none was compared.", "The gap in r²SCAN+rVV10 is typically 20 to 30% too narrow, by our tests."], "structure": {"cell": {"a": 6.092, "c": 21.29}, "sites": [["Cs", "3a", 0, 0, 0], ["Rb", "6c", 0, 0, 0.4073], ["Ag", "9d", 0.5, 0, 0.5], ["P", "6c", 0, 0, 0.2467]], "relaxed_in": "r²SCAN+rVV10", "before_relaxation": {"source": "a calculated one, made by putting other elements into a structure from the Materials Project or the Crystallography Open Database and relaxing it with the learned potential PET-OMat", "space_group": "R-3m", "cell": {"a": 6.412, "c": 20.979}, "sites": [["Cs", "3a", 0, 0, 0], ["Rb", "6c", 0, 0, 0.4074], ["Ag", "9d", 0.5, 0, 0.5], ["P", "6c", 0, 0, 0.2434]]}}, "values": {"formation_energy_eV_per_atom": -0.41, "energy_above_hull_meV_per_atom": 0, "cohesive_energy_eV_per_atom": 2.79, "band_gap_eV": 1.51, "gap_is_direct": true, "least_direct_gap_eV": 1.51, "density_g_per_cm3": 5.02, "volume_Å3_per_atom": 28.51, "magnetic_order": "none", "dimensions_of_bonding": 3, "is_polar": false, "nearest_neighbours_Å": {"Ag–P": 2.45, "Rb–P": 3.42, "Cs–Rb": 3.85}, "neighbours": {"Cs": "6 Rb at 3.85 Å, 6 Ag at 3.96 Å and 6 P at 3.97 Å [CsP₆ octahedron, angles 80 to 100°]", "Rb": "4 P (1 at 3.42 and 3 at 3.53 Å), 6 Ag at 3.63 Å and 3 Cs at 3.85 Å", "Ag": "2 P at 2.45 Å (180° apart), 4 Ag at 3.05 Å, 4 Rb at 3.63 Å and 2 Cs at 3.96 Å", "P": "3 Ag at 2.45 Å, 4 Rb (1 at 3.42 and 3 at 3.53 Å) and 3 Cs at 3.97 Å"}, "shortest_distances_of_other_pairs_Å": {"Rb–Rb": 3.95}, "lowest_mixture_of_other_formulas": [{"formula": "Rb3Ag3P2", "space_group": "R-3m", "share_of_atoms": 0.667, "formation_energy_eV_per_atom": -0.384, "structure_is_from": "OQMD"}, {"formula": "Cs3Ag3P2", "space_group": "R-3m", "share_of_atoms": 0.333, "formation_energy_eV_per_atom": -0.413, "structure_is_from": "OQMD"}], "energy_above_that_mixture_meV_per_atom": -16}, "notes_on_the_results": {"notes": ["The relaxed crystal is itself among the listed phases, one from OQMD.", "No moments survive from a start with parallel spins.", "The band gap is direct, at the zone-boundary point k = (0, 0, 1.5). Here k is in the reciprocal axes of the conventional cell."], "on_the_method": {"known_error": "On compounds with a large volume per atom in our tests, it missed measured formation enthalpies by 0.06 eV per atom and volumes by 1.7% on average. Its competing phases and elements may have used any of our builds. Put on one zero, their energies agreed within 0.13 meV per atom in nine of ten, but about one magnetic run in fifty ended in another state."}}, "run_times": {"relaxation_and_ground_state": ["The learned potential PET-MAD, first guess at the structure, which DFT may not use (8 atoms): 8 s on 4 vCPUs (AMD EPYC).", "r²SCAN+rVV10 single point, 2 runs (8 atoms): 12 s (50 k-points, spin-polarised) and 16 s (196 k-points) on 4 vCPUs (Intel Xeon).", "r²SCAN+rVV10 relaxation (8 atoms, 50 k-points, 6 steps): 21 s on 4 vCPUs (Intel Xeon).", "r²SCAN+rVV10 single point with band energies, 2 runs (8 atoms, 50 k-points): 6 s (bands at 12 k-points) and 14 s (bands at 48 k-points) on 4 vCPUs (Intel Xeon).", "Together these used 5.1 vCPU-minutes."]}}